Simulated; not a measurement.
{"formula": "C3H14FInN2O6P2", "space_group": "P-1", "property": "band gap under pressure", "method": {"name": "r²SCAN+rVV10, from cells of slightly less and more volume with the shape and atoms relaxed, at 0 K", "program": "dft", "known_error": "In our tests of r²SCAN on nine mostly stiff crystals without moments, the gap's dE/d ln V was on average 1.0 eV from the measured one and its dE/dP 7 meV per GPa, though a soft crystal's error per GPa can be many times that."}, "notes": ["Its molecules, chains or layers are only weakly bound to one another, so the modulus, and any slope per GPa, is rough.", "The remaining notes are on the crystal's structure and ground state.", "The gap in r²SCAN+rVV10 is typically 20 to 30% too narrow, by our tests."], "caution": "Some of these results are doubtful; see the notes after them.", "values": {"gap_slope_with_pressure_meV_per_GPa": null, "gap_slope_with_log_volume_eV": null, "least_direct_gap_slope_with_log_volume_eV": null, "hydrostatic_bulk_modulus_GPa": 27.7}, "structure": {"cell": {"a": 5.422, "b": 10.146, "c": 10.235, "alpha": 113.26, "beta": 95.38, "gamma": 93.35}, "sites": [["N", "2i", 0.107, 0.1236, 0.4288], ["N", "2i", 0.3351, 0.0207, 0.1409], ["H", "2i", -0.0114, 0.1913, 0.2679], ["H", "2i", 0.055, 0.8429, 0.5217], ["H", "2i", 0.057, 0.3986, 0.5113], ["H", "2i", 0.082, 0.0143, 0.3651], ["H", "2i", 0.2378, 0.0253, 0.0514], ["H", "2i", 0.2197, 0.4351, 0.3846], ["H", "2i", 0.2264, 0.5933, 0.7423], ["H", "2i", 0.2505, 0.143, 0.5099], ["H", "2i", 0.2438, 0.9435, 0.1665], ["H", "2i", 0.2929, 0.607, 0.2056], ["H", "2i", 0.3829, 0.3859, 0.5143], ["H", "2i", 0.4244, 0.2423, 0.2167], ["H", "2i", 0.5076, 0.9859, 0.1162], ["H", "2i", 0.4641, 0.8357, 0.664], ["In", "2i", 0.2256, 0.2617, 0.8981], ["C", "2i", 0.1571, 0.2106, 0.343], ["C", "2i", 0.2072, 0.3679, 0.4452], ["C", "2i", 0.3782, 0.1648, 0.2621], ["P", "2i", 0.2106, 0.6107, 0.8845], ["P", "2i", 0.3235, 0.7533, 0.2998], ["O", "2i", 0.0382, 0.3281, 0.0835], ["O", "2i", 0.1197, 0.8261, 0.2434], ["O", "2i", 0.2256, 0.4636, 0.8874], ["O", "2i", 0.2945, 0.7682, 0.4498], ["O", "2i", 0.4163, 0.1838, 0.7094], ["O", "2i", 0.4301, 0.7198, 0.9757], ["F", "2i", 0.1938, 0.0484, 0.8899]], "relaxed_in": "r²SCAN+rVV10", "starting_structure": "a measured one from the Crystallography Open Database"}, "ground_state": {"method": "r²SCAN+rVV10", "program": "dft", "energy_above_hull_meV_per_atom": 59, "band_gap_eV": 5.68, "magnetic_order": "none"}, "notes_on_the_results": {"notes": ["With 2% less and more volume (steps of 0.02 in ln V), and the shape and atoms relaxed, the pressure changes by +0.59 and −0.52 GPa, which is a bulk modulus of 27.7 GPa. Each 1% of volume changes a by 0.07%, b by 0.51% and c by 0.40%, and the angles too.", "The r²SCAN+rVV10 gap changes by +43 meV when squeezed and by −52 meV when stretched. Those make no single slope. The squeezed side alone gives a dE/d ln V of −2.13 eV and the stretched side −2.58, and neither counts as a result.", "The least direct gap changes by +45 meV when squeezed and by −56 meV when stretched. Those make no single slope. The squeezed side alone gives a dE/d ln V of −2.23 eV and the stretched side −2.82, and neither counts as a result."]}, "run_times": {"this_property": ["r²SCAN+rVV10 relaxation in a fixed cell, 11 runs (58 atoms, 96 k-points): from 21 s (1 step) to 2.4 min (9 steps) on 16 vCPUs, summing to 19 min.", "r²SCAN+rVV10 single point with band energies, 3 runs (58 atoms, 24 k-points, bands at 49 k-points): 11 to 17 s each on 16 vCPUs, summing to 42 s.", "Together these used 5.1 vCPU-hours."]}}